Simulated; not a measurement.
{"formula": "Ba2Sr5Ca6", "space_group": "Pbam", "property": "electric field gradients and quadrupole couplings", "method": {"name": "r²SCAN", "program": "dft", "known_error": "In our tests on 74 crystals, none a known magnet or with a U, 83 quadrupole couplings lay typically 10% from the measured ones, but small ones can be far off, and in four salts with nearly degenerate d orbitals Fe's Mössbauer splittings were mostly 1.6 to 3 times too large."}, "notes": ["The gradients are for atoms at rest. Vzz is the tensor's principal value of largest size. A coupling is the size of eQVzz/h, for the isotope's tabulated quadrupole moment Q (Stone, IAEA, INDC(NDS)-0833, 2021). A site's number counts its element's sites in the structure's order."], "caution": "Some of these results are doubtful; see the notes after them.", "values": {"sites": {"Ba": {"Vzz_1e21_V_per_m2": -1.08, "asymmetry": 0.93, "isotope": "137Ba", "quadrupole_coupling_size_MHz": 6.14, "highest_NQR_line_MHz": 3.48}, "Sr1": {"Vzz_1e21_V_per_m2": 1.67, "asymmetry": 0.5, "isotope": "87Sr", "quadrupole_coupling_size_MHz": 12.3, "highest_NQR_line_MHz": 2.01}, "Sr2": {"Vzz_1e21_V_per_m2": -1.76, "asymmetry": 0.41, "isotope": "87Sr", "quadrupole_coupling_size_MHz": 13.0, "highest_NQR_line_MHz": 2.14}, "Sr3": {"Vzz_1e21_V_per_m2": -1.87, "asymmetry": 0.68, "isotope": "87Sr", "quadrupole_coupling_size_MHz": 13.8, "highest_NQR_line_MHz": 2.21}, "Ca1": {"Vzz_1e21_V_per_m2": -0.33, "asymmetry": 0.04, "isotope": "43Ca", "quadrupole_coupling_size_MHz": 0.322, "highest_NQR_line_MHz": 0.069}, "Ca2": {"Vzz_1e21_V_per_m2": 0.37, "asymmetry": 0.9, "isotope": "43Ca", "quadrupole_coupling_size_MHz": 0.367, "highest_NQR_line_MHz": 0.072}, "Ca3": {"Vzz_1e21_V_per_m2": 0.64, "asymmetry": 0.51, "isotope": "43Ca", "quadrupole_coupling_size_MHz": 0.627, "highest_NQR_line_MHz": 0.131}}}, "structure": {"cell": {"a": 13.823, "b": 17.11, "c": 5.944}, "sites": [["Ba", "4g", 0.1152, 0.1982, 0], ["Sr", "2b", 0, 0, 0.5], ["Sr", "4h", 0.0932, 0.396, 0.5], ["Sr", "4h", 0.1262, 0.7821, 0.5], ["Ca", "4g", 0.0873, 0.5956, 0], ["Ca", "4g", 0.2021, 0.938, 0], ["Ca", "4h", 0.2533, 0.0795, 0.5]], "relaxed_in": "r²SCAN", "starting_structure": "a calculated one from the Alexandria database"}, "ground_state": {"method": "r²SCAN", "program": "dft", "energy_above_hull_meV_per_atom": 90, "magnetic_order": "ferromagnetic", "kind_of_order_is_decided_in_this_method": false}, "notes_on_the_results": {"notes": ["The run for the nuclei lost most of the crystal's weak moments, so its values aren't those of the magnetic state.", "At Ba, a coarser mesh of k-points changes the gradient by 11%.", "At Sr1, Sr2, Sr3, Ca1, Ca2 and Ca3, a coarser mesh of k-points may change the gradient by up to a quarter, or by 0.04 × 10²¹ V/m² where it is small.", "Where the asymmetry is near 1, Vzz's sign and axis say little.", "The remaining notes are on the crystal's structure and ground state.", "The magnetic order is undecided, since a rougher run with opposed spins, which are slight within the atomic spheres, ended near or below parallel spins and wasn't followed up. DFT often gives a metal weak moments that the real one lacks, so this one's may not be real.", "A distortion to a lower symmetry shifts atoms by up to 0.09 Å, which is averaged out in the structure that is given."]}, "run_times": {"this_property": ["r²SCAN single point with electric field gradients (26 atoms, 84 k-points, spin-polarised): 17 min on 32 vCPUs (Intel Xeon).", "r²SCAN single point with electric field gradients (26 atoms, 40 k-points, spin-polarised): 16 min on 16 vCPUs (Intel Xeon).", "Together these used 13 vCPU-hours."]}}